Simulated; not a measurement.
{"formula": "CsKPtBi2", "space_group": "Pmma", "property": "spin–orbit splittings at the band edges", "method": {"name": "r²SCAN with spin–orbit coupling", "program": "dft", "known_error": "In our tests on 11 semiconductors with no atom heavier than tellurium, r²SCAN's split-off energies were typically 5% under the measured ones (in Carrier and Wei, arXiv:cond-mat/0403409), while its gaps are usually too narrow, and its spin splittings have had only one test against measurement (Sakano et al., arXiv:1205.3005)."}, "notes": ["The bands, and so the gap, were made self-consistent with spin–orbit coupling, with no atom moved.", "The crystal has an inversion, which with time reversal keeps every level twofold, so no band's spins are split.", "Coordinates of k are in the reciprocal axes of the conventional cell.", "The remaining notes are on the crystal's structure and ground state.", "The ground state's two gaps alone don't show whether spin–orbit coupling has inverted the bands.", "Without spin–orbit coupling, the gap in r²SCAN+rVV10 of a compound of Pb, Bi or Po can be far wider than the real one, as it is in PbTe and Bi₂Te₃."], "caution": "Some of these results are doubtful; see the notes after them.", "structure": {"cell": {"a": 6.884, "b": 7.175, "c": 7.474}, "sites": [["Cs", "2e", 0.25, 0, 0.2421], ["K", "2f", 0.25, 0.5, 0.3497], ["Pt", "2b", 0, 0.5, 0], ["Bi", "4k", 0.25, 0.2896, 0.797]], "relaxed_in": "r²SCAN+rVV10", "starting_structure": "a calculated one from the Alexandria database"}, "values": {"r²SCAN_gap_without_the_coupling_eV": 0.19, "r²SCAN_gap_with_the_coupling_eV": 0.31, "valence_top_at": "near k = (0.17, 0.5, 0.5)", "conduction_bottom_at": "near k = (0, 0.46, 0.5)", "valence_spin_splitting_meV": 0, "valence_spin_splitting_coefficient_α_eV_Å": 0, "conduction_spin_splitting_meV": 0, "conduction_spin_splitting_coefficient_α_eV_Å": 0}, "ground_state": {"method": "r²SCAN+rVV10", "program": "dft", "energy_above_hull_meV_per_atom": 7, "magnetic_order": "none"}, "notes_on_the_results": {"notes": ["In so narrow a gap the coupling may have inverted the bands, which this calculation doesn't check.", "Without the coupling, neither edge is a threefold level that lies clear of the other bands, so no split-off energy is given."]}, "run_times": {"this_property": ["r²SCAN single point, 2 runs (10 atoms): 13 s (36 k-points) and 26 s (120 k-points) on 4 vCPUs (Intel Xeon).", "r²SCAN single point with band energies (10 atoms, 72 k-points, bands at 93 k-points): 15 s on 16 vCPUs (Intel Xeon).", "r²SCAN single point with band energies (10 atoms, 72 k-points, bands at 20 k-points): 33 s on 4 vCPUs (Intel Xeon).", "r²SCAN+SOC single point with band energies (10 atoms, 48 k-points, with a search for the band edges over many further k-points): 24 s on 16 vCPUs (Intel Xeon).", "Together these used 15 vCPU-minutes."]}}